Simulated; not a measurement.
{"formula": "SnBi2", "space_group": "C2/m", "property": "electric field gradients and quadrupole couplings", "method": {"name": "r²SCAN+rVV10", "program": "dft", "known_error": "In our tests on 74 crystals, 83 quadrupole couplings of various elements lay typically 10% from the measured ones, and within 25% four times in five, though small ones can be far off."}, "notes": ["Spin–orbit coupling is left out, which can move the gradients at and beside Sn and Bi. In our tests it moved some heavy elements' by next to nothing, and Bi's in Bi₂Se₃ by over half."], "caution": "Some of these results are doubtful; see the notes after them.", "values": {"sites": null}, "structure": {"cell": {"a": 13.481, "b": 4.464, "c": 6.351, "beta": 90.47}, "sites": [["Sn", "4i", 0.1675, 0, 0.2517], ["Bi", "4i", 0.1714, 0, 0.7474], ["Bi", "4i", 0.4946, 0, 0.7556]], "relaxed_in": "r²SCAN+rVV10", "starting_structure": "a calculated one from the Open Quantum Materials Database"}, "ground_state": {"method": "r²SCAN+rVV10", "program": "dft", "energy_above_hull_meV_per_atom": 74, "magnetic_order": "none"}, "notes_on_the_results": {"notes": ["The gradients are for atoms at rest. Vzz is the tensor's principal value of largest size, in 10²¹ V/m², and η its asymmetry. C_Q is the size of eQVzz/h, for ²⁰⁹Bi, which has spin 9/2 and Q = −422 mb (arXiv:2503.19488). A site's number counts its element's sites in the structure's order. None is given as a value, since a gradient at Bi didn't settle.", "At Bi1, Vzz = −10.5 along c (towards a neighbouring Sn) and η = 0.18, so ²⁰⁹Bi has C_Q = 107 MHz and its highest NQR line at 17.8 MHz. A coarser mesh of k-points changes it by 17%.", "The gradient at Bi2 didn't settle, since its Vzz of about −2.58 changes by 1.37 on a coarser mesh of k-points.", "By Löwdin's projections, Bi1's p orbital along the axis of Vzz holds 1.07 electrons, and the two across it 1.02 each on average. These counts move charge from anions to cations, so they compare only between sites with like neighbours, and to about 0.03 electron. In our tests an imbalance of under 0.2 electron followed the gradient poorly.", "Vzz at other sites: Sn +3.47.", "At another element's site that isn't called unsure, a coarser mesh of k-points may change the gradient by up to a quarter, or by 0.04 × 10²¹ V/m² where it is small.", "The remaining notes are on the crystal's structure and ground state.", "The crystal's relaxation moved far from the starting structure."]}, "run_times": {"this_property": ["r²SCAN+rVV10 single point with electric field gradients, 2 runs (6 atoms, 800 eV cutoff): 20 s (960 k-points) and 1.7 min (1,944 k-points) on 16 vCPUs.", "r²SCAN+rVV10 single point (6 atoms, 480 k-points): 22 s on 16 vCPUs (Intel Xeon).", "Together these used 38 vCPU-minutes."]}}